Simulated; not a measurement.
{"formula": "Cs2Ag2TiS4", "space_group": "P4_2/mcm", "property": "relaxed structure and ground state", "method": {"name": "PBE", "program": "dft", "in_general": "The crystal is relaxed with density functional theory in a plane-wave PAW code, using PBE, a GGA functional, with spin. DFT starts from a learned potential's guess (PET-MAD or PET-OMat) where that lies near the starting structure, and from the starting structure too where the guess goes far. A few collinear magnetic orders are tried wherever a moment survives, and the relaxation keeps the starting symmetry unless such an order lowers it. All this is at 0 K, for perfectly ordered crystals, without zero-point energy, spin–orbit coupling, a Hubbard U or long-range dispersion forces."}, "values": {"volume_Å3_per_atom": 28.92, "density_g_per_cm3": 4.2, "formation_energy_eV_per_atom": -1.033, "band_gap_eV": 1.6, "least_direct_gap_eV": 1.87, "magnetic_order": "none"}, "structure": {"cell": {"a": 6.096, "c": 14.008}, "sites": [["Cs", "4i", 0.2646, 0.2646, 0], ["Ag", "4e", 0, 0.5, 0.25], ["Ti", "2b", 0, 0, 0.25], ["S", "8o", 0.2139, 0.2139, 0.3486]], "relaxed_in": "PBE", "starting_structure": "a measured one from the Crystallography Open Database", "before_relaxation": {"space_group": "P4_2/mcm", "cell": {"a": 6.024, "c": 13.566}, "sites": [["Cs", "4i", 0.2714, 0.2714, 0], ["Ag", "4e", 0, 0.5, 0.25], ["Ti", "2b", 0, 0, 0.25], ["S", "8o", 0.2148, 0.2148, 0.3519]]}}, "measured": ["Measured at 153 K: a = 6.024 Å and c = 13.566 Å (Huang and Ibers, Inorganic Chemistry, 2001; COD 4319682). The relaxed volume is 5.7% larger. In the measured cell, the relaxed fractional coordinates put every atom within 0.06 Å of its measured place."], "notes_on_the_results": {"notes": ["Relaxed Cs₂Ag₂TiS₄: space group P4_2/mcm, 18 atoms in the primitive cell, 28.92 Å³ per atom, 4.20 g/cm³", "Neighbours: Cs has 8 S (4 at 3.62 and 4 at 3.83 Å) [CsS₈ cube]. Ag has 4 S at 2.58 Å and 2 Ti at 3.05 Å [AgS₄ tetrahedron, angles 95 to 119°]. Ti has 4 S at 2.30 Å and 4 Ag at 3.05 Å [TiS₄ tetrahedron]. S has 1 Ti at 2.30 Å, 2 Ag at 2.58 Å and 4 Cs (2 at 3.62 and 2 at 3.83 Å).", "Formation energy: −1.033 eV per atom, from bcc Cs (space group Im-3m), fcc Ag (space group Fm-3m), hcp Ti (space group P6_3/mmc) and orthorhombic S₈ (space group Fddd).", "Magnetism: no moments survive from a start with parallel spins.", "Band gap (PBE): 1.60 eV, indirect, from M to Γ. The least direct gap is 1.87 eV, at M."]}, "run_times": {"this_calculation": ["PBE single point, 2 runs (18 atoms): 9 s (18 k-points, spin-polarised) and 10 s (72 k-points) on 4 vCPUs (AMD EPYC).", "PBE relaxation (18 atoms, 18 k-points, 5 steps): 10 s on 4 vCPUs (AMD EPYC).", "PBE single point with band energies, 2 runs (18 atoms, 16 k-points): 7 s (bands at 11 k-points) and 12 s (bands at 30 k-points) on 4 vCPUs (AMD EPYC).", "Together these used 3.2 vCPU-minutes."]}}